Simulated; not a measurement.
{"formula": "LuPt2Si", "space_group": "Pnma", "property": "dilute substitutional solute", "of": {"solute": "B", "on_the_site_of": "Si"}, "method": {"name": "r²SCAN supercell, relaxed in a fixed cell and corrected for its strain", "program": "dft", "known_error": "In pure non-magnetic metals, plain r²SCAN missed 22 measured heats of solution by 0.13 eV on average and up to 0.5, 32 changes of volume by 0.6 Å³ and up to 3.8, with transition metals' the worst, and 18 bindings with a vacancy by 0.07 eV and up to 0.2, and all three heats at saturation were 0.3 to 0.7 eV too high; no compound was checked."}, "notes": ["One atom of B took the place of one of Si in a supercell of 64 atoms that repeats every 10.8 Å, and the atoms were relaxed in the fixed cell.", "The values leave out spin–orbit coupling."], "structure": {"cell": {"a": 7.169, "b": 6.93, "c": 5.421}, "sites": [["Lu", "4c", 0.0257, 0.25, 0.1352], ["Pt", "8d", 0.1833, 0.0503, 0.5912], ["Si", "4c", 0.3809, 0.25, 0.866]], "relaxed_in": "r²SCAN", "starting_structure": "a calculated one from the Materials Project"}, "values": {"replaces": "Si", "heat_of_solution_from_its_element_eV": 0.44, "chemical_potential_of_the_replaced_atom_for_that_heat_from_its_element_eV": -1.17, "heat_of_solution_at_saturation_eV": 0.96, "change_of_volume_Å3_per_solute_atom": -6.4}, "ground_state": {"method": "r²SCAN", "program": "dft", "energy_above_hull_meV_per_atom": 0, "magnetic_order": "none"}, "notes_on_the_results": {"notes": ["Its heat of solution on Si is 0.44 eV, counted from α-rhombohedral B (space group R-3m). That is for the growth of the host that favours the solute most, with a chemical potential, counted from the element at 0 K, of −1.17 eV for Si, in equilibrium with solid Lu₄Pt₁₂Si (structure by analogy) and solid Lu₃Pt₅Si (structure by analogy). At saturation the heat on Si is 0.96 eV, with chemical potentials, counted from the elements at 0 K, of −0.51 eV for B and −1.15 eV for Si, in equilibrium with solid LuPt₂B from the Materials Project. The higher the heat at saturation, the less dissolves there. The other elements' sites weren't calculated, and may be cheaper.", "Relaxing moves the nearest atoms: 6 Pt by up to 0.11 Å inwards; 3 Lu by 0.01 to 0.16 Å inwards. The B ends 0.25 Å off the site, and as nearest neighbours has 6 Pt at 2.28 to 2.79 Å and 3 Lu at 2.68 to 2.90 Å. By the cell's stress and the host's bulk modulus, each atom of B would shrink the crystal by 6.4 Å³, or 38% of a mean atom's volume. For the fixed cell's strain, 0.01 eV has been taken off its energy there. This state has no moments, and no run started with one on the solute.", "No site between the atoms was calculated, and B usually prefers one in a metal. The cell was relaxed again after the B had been pushed 0.3 Å off its place, so that no symmetry could hold it. That gained no more than 0.02 eV. A lower form may still have been missed. Zero-point motion and the entropy of vibrations are left out."]}, "run_times": {"this_property": ["Choice of a supercell: 2 s on 16 vCPUs (AMD EPYC).", "r²SCAN single point, 5 runs: from 30 s (16 atoms, 576 k-points) to 9.6 min (64 atoms, 144 k-points) on 16 vCPUs (Intel Xeon), summing to 14 min.", "r²SCAN relaxation in a fixed cell, 3 runs (64 atoms, 3×3×3 k-mesh): from 2.4 min (4 steps) to 5.2 min (6 steps) on 16 vCPUs (Intel Xeon), summing to 11 min.", "Together these used 6.8 vCPU-hours.", "Its runs, timed or not, include those on the perfect crystal, but not any shared ones behind its elements' energies and its competing phases."]}}